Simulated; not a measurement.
{"property": "how strain changes a point defect's energies", "host": "fcc Al", "formula": "Al", "defect": "Au on a site of Al", "symbol": "Au_Al", "method": "Plane-wave PAW DFT, in a supercell of 108 sites with 8×8×8 k-points, Methfessel–Paxton smearing of 0.2 eV and the defect's own symmetry, at 0 K and without vibrations, dispersion or spin–orbit coupling. It started on that site and was rattled and relaxed, and no other site was searched. PBEsol relaxed the atoms to 0.005 eV/Å without strain, and to 0.01 at each strain of the series. r²SCAN and RPBE each moved the atoms again, without strain. Each method has its own lattice and elastic constants, and its cutoff's middle is 390 eV in PBEsol, 450 eV in r²SCAN and 390 eV in RPBE. Each relaxed cell was searched for lower electronic states of that symmetry. A strained one starts from the unstrained structure and magnetic order, so another form may come lower under strain. Dipoles come from the stress less the perfect supercell's, averaged over the defect's own symmetry.", "known_error": "On about 4×4×4 k-points the main method (PBEsol, or RPBE in Fe, Co and Ni) missed 63 measured volumes of solutes and vacancies in elemental metals by just over 25% of their mean size on average, with every clear sign right, which narrowly fails a mark that was set beforehand. It was worst in iron and for both vacancies that were checked, whose contractions came out about twice the measured ones. No compound was checked. The series' departures from straight lines depend on the k-mesh, and are unsure.", "definitions": "Strain and stress are positive in tension. The conventional cell's a lies along x and its b in the plane of x and y, and tensors are listed as xx, yy, zz, yz, xz and xy. The elastic dipole is minus the formation energy's slope in the strain, with the atoms' chemical potentials fixed. The relaxation volume is that energy's slope in the pressure, where 1 Å³ is 6.24 meV/GPa. It's the crystal's change of volume at a fixed number of sites. An atom's listed neighbours are only its nearest, and may leave out bonds that are over about a tenth longer. Under biaxial strain the crystal is a film on the named plane with a free face, and under uniaxial stress a bar along the named direction with free sides, both by linear elasticity.", "notes": [], "host_crystal": {"space_group": "Fm-3m", "a_b_c_Å": {"PBEsol": [4.015, 4.015, 4.015], "r²SCAN": [3.994, 3.994, 3.994], "RPBE": [4.065, 4.065, 4.065]}, "volume_per_atom_Å3": {"PBEsol": 16.18, "r²SCAN": 15.93, "RPBE": 16.8}, "bulk_modulus_GPa": {"PBEsol": 82, "r²SCAN": 92, "RPBE": 76}, "elastic_constants_in_PBEsol_GPa": {"C11": 118, "C12": 64, "C44": 36}}, "structure_in_PBEsol": {"point_group_within_0.04_Å": "m-3m", "in_words": "One Au has 12 Al at 2.84 Å, and lies on a site of Al, which in the perfect crystal has 12 neighbours at a mean 2.84 Å.", "nearest_atoms_Å": ["Au 0.00 0.00 0.00", "Al 2.01 2.01 0.00", "Al 2.01 0.00 2.01", "Al 2.01 0.00 -2.01", "Al -2.01 2.01 0.00", "Al -2.01 -2.01 0.00", "Al 0.00 -2.01 -2.01", "Al -2.01 0.00 2.01", "Al 0.00 2.01 2.01", "Al 0.00 -2.01 2.01", "Al 2.01 -2.01 0.00", "Al -2.01 0.00 -2.01", "Al 0.00 2.01 -2.01"]}, "Bader_charges_and_volumes_in_PBEsol": "Au -2.10 e and 27.1 Å³", "elastic_dipole_eV": {"PBEsol": [-0.5, -0.5, -0.5, 0.0, 0.0, 0.0], "r²SCAN": [0.2, 0.2, 0.2, 0.0, 0.0, 0.0], "RPBE": [0.0, 0.0, 0.0, 0.0, 0.0, 0.0]}, "relaxation_volume_Å3": {"PBEsol": -1.0, "r²SCAN": 0.4, "RPBE": 0.0}, "slopes_of_the_formation_energy": {"meV_per_%_of_biaxial_strain": {"(1 1 1)": {"PBEsol": 6, "r²SCAN": -3, "RPBE": 0}}, "meV_per_%_of_strain_under_uniaxial_stress": {"[1 0 0]": {"PBEsol": 2, "r²SCAN": -1, "RPBE": 0}}}, "agreement_of_the_methods": "Each of the defect's volumes and slopes has 3 methods. Of the 1 that aren't close to zero, they differ on the sign of 1 (the volume of the defect), and their range is a median 139% of the largest size.", "series_in_PBEsol": {"hydrostatic_pressure": {"volume_change_%": [-1.5, 0.0, 1.5], "pressure_GPa": [1.28, 0.0, -1.19], "defect": {"change_in_formation_energy_meV": [-7, 0, 9], "mean_distance_from_Au_to_its_12_nearest_Al_Å": [2.828, 2.842, 2.856]}}, "biaxial_strain_on_(1 1 1)": {"strain_%": [-2.0, -1.0, 0.0, 1.0, 2.0], "stress_GPa": [-3.16, -1.48, 0.0, 1.28, 2.36], "volume_change_per_unit_strain": 1.12, "defect": {"change_in_formation_energy_meV": [1, -2, 0, 11, 15], "mean_distance_from_Au_to_its_12_nearest_Al_Å": [2.824, 2.833, 2.842, 2.853, 2.862]}}, "uniaxial_stress_along_[1 0 0]": {"strain_%": [-1.0, 0.0, 1.0], "stress_GPa": [-0.74, 0.0, 0.73], "volume_change_per_unit_strain": 0.3, "defect": {"change_in_formation_energy_meV": [4, 0, 7], "mean_distance_from_Au_to_its_12_nearest_Al_Å": [2.839, 2.842, 2.845]}}}, "run_times": ["PBEsol relaxation, in the DFT code (108 atoms): 29 s on 16 vCPUs (Intel Xeon).", "PBEsol relaxation and search for lower states of the perfect supercell, in the DFT code (108 atoms): 41 s on 16 vCPUs (AMD EPYC).", "PBEsol relaxation and search for lower states, in the DFT code (108 atoms): 185 s on 16 vCPUs (AMD EPYC 9755).", "PBEsol relaxations and searches for lower states under strain of the perfect supercell, in the DFT code, 3 runs (108 atoms): 75 to 304 s each on 16 vCPUs (AMD EPYC).", "PBEsol relaxations and searches for lower states under strain, in the DFT code, 3 runs (108 atoms): 499 to 1,604 s each on 16 vCPUs (Intel Xeon).", "r²SCAN relaxation and search for lower states of the perfect supercell, in the DFT code (108 atoms): 57 s on 16 vCPUs (AMD EPYC).", "r²SCAN relaxation and search for lower states, in the DFT code (108 atoms): 251 s on 16 vCPUs (Intel Xeon).", "RPBE relaxation and search for lower states of the perfect supercell, in the DFT code (108 atoms): 39 s on 16 vCPUs (AMD EPYC).", "RPBE relaxation and search for lower states, in the DFT code (108 atoms): 281 s on 16 vCPUs (Intel Xeon)."]}